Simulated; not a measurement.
{"formula": "Rb2CuAlP2", "space_group": "Ibam", "property": "refractive index and optical absorption", "method": {"name": "r²SCAN+rVV10 by independent particles, moved to HSE06's gap, without excitons, local fields, phonons or spin–orbit coupling", "program": "dft", "known_error": "In our tests on 54 crystals with direct gaps over 1.2 eV, it missed the refractive index measured below the gap by 3% on average, while Abbe numbers were about a quarter too high, and absorption near the edge was often only half the measured."}, "notes": ["Local fields would lower the index and the absorption most for light polarised perpendicular to its layers. In our tests on four layered semiconductors, that index less the one within the layers was 0.2 to 0.6 too high, so a large birefringence may be half the real one, and a small one many times too small or of the wrong sign.", "The onsets share the error of HSE06's gap. In our tests on 80 compounds of Cu or Ag, HSE06 missed the measured gap by 0.35 eV on average, and was usually too narrow."], "caution": "Some of these results are doubtful; see the notes after them.", "values": {"refractive_index_at_long_wavelengths": 2.69, "electronic_permittivity": 7.25, "refractive_index_at_589_nm": 3.09, "refractive_index_at_589_nm_by_polarisation": {"along a": 3.16, "along b": 2.88, "along c": 3.21}, "birefringence_at_long_wavelengths": 0.181, "birefringence_at_589_nm": 0.332, "abbe_number": null, "onset_of_direct_absorption_at_1_per_μm_eV": 2.17, "onset_above_band_gap_eV": 0.57, "onset_of_direct_absorption_at_10_per_μm_eV": 2.69, "direct_absorption_at_589_nm_per_μm": 0.83, "efficiency_of_an_ideal_solar_cell_0.5_μm_thick_by_direct_absorption_percent": 14.9}, "structure": {"cell": {"a": 5.798, "b": 16.17, "c": 5.895}, "sites": [["Rb", "8j", 0.2311, 0.1757, 0], ["Cu", "4a", 0, 0, 0.25], ["Al", "4b", 0.5, 0, 0.25], ["P", "8j", 0.2379, 0.4178, 0]], "relaxed_in": "r²SCAN+rVV10", "starting_structure": "a calculated one from the Alexandria database"}, "ground_state": {"method": "r²SCAN+rVV10", "program": "dft", "energy_above_hull_meV_per_atom": 58, "magnetic_order": "none"}, "notes_on_the_results": {"notes": ["Every transition is moved up by 0.63 eV, which makes the least direct gap 1.64 eV, as in HSE06. The band gap in HSE06 is 1.60 eV, and without phonons nothing is absorbed between the two.", "The transition across r²SCAN+rVV10's least direct gap, at Γ, is forbidden or nearly so: its Kane energy 2|p|²/m is under 0.01 eV. The first transition at that point whose mean Kane energy is 1 eV or more lies 0.34 eV higher.", "Direct absorption that is under 1 per μm, but can still matter in a thick piece, begins at the least direct gap of 1.64 eV.", "Some polarisation reaches 1 per μm at 2.00 eV, and at 2.52 eV all of them do, a spread of 0.52 eV. By axis, it is first reached at 2.26 eV along a, 2.52 eV along b and 2.00 eV along c.", "Up to 9 eV, the mean ε₂, smoothed by 0.1 eV, has peaks of 8.9 at 3.6 eV and 11 at 5.7 eV.", "Light of 589 nm lies above the direct gap, so the index there is the real part of a complex one, which we haven't tested and which can change fast with the wavelength. The mean index rises by 0.4657 from 656 to 486 nm, for an Abbe number of 4.5, which doesn't count, since the crystal absorbs at or near those wavelengths.", "Sunlight (AM1.5G) offers 25.4 mA/cm² above the band gap of 1.60 eV, of which a film 500 nm thick on a mirror, with no reflection at its front, absorbs 12.6. With only the radiative loss of a perfect absorber with that gap, a film's efficiency would be 14.9%.", "The remaining notes are on the crystal's structure and ground state.", "The crystal's relaxation moved far from the starting structure.", "At its size, the gap in r²SCAN+rVV10 is typically 20 to 40% too narrow, by our tests, and can be under half the real one."]}, "run_times": {"this_property": ["HSE06 single point with band energies (12 atoms, 64 k-points, bands at 4 k-points): 34 s on 16 vCPUs (Intel Xeon).", "r²SCAN+rVV10 single point with independent-particle optics (12 atoms, 120 k-points, 60-point k-mesh for the optics, 102 bands, k·p interpolation between the k-points): 69 s on 4 vCPUs (Intel Xeon).", "r²SCAN+rVV10 single point with independent-particle optics (12 atoms, 120 k-points, 1 k-point for the optics, 18 empty bands): 35 s on 4 vCPUs (Intel Xeon).", "Together these used 16 vCPU-minutes."]}}